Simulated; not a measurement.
{"formula": "CaTe", "space_group": "Fm-3m", "property": "an insulator's gap by self-consistent GW, the same whatever the starting functional", "method": {"name": "QSGW, starting from the crystal as relaxed in r²SCAN+rVV10", "program": "VASP 6.6.1; our DFT code", "as_run": ["QSGW, by VASP on top of our DFT code's G₀W₀, on the structure that r²SCAN+rVV10 relaxed in our DFT code, without spin–orbit coupling or phonons. Starting from HSE06, the levels and orbitals are iterated in both G and the screening."], "by_quantity": ["band gap, least direct gap: QSGW"], "in_general": "Quasiparticle self-consistent GW iterates the levels and orbitals until they reproduce themselves, so it doesn't depend on the starting functional. Its screening lacks the attraction between electrons and holes and is too weak, so its gaps were 0.55 eV wider than measured ones on average over 154 crystals (Großmann and colleagues, 2025). Spin–orbit coupling and phonons, which both narrow gaps, are left out. Our DFT code calculates the first step and VASP the further cycles. Our own scripts extrapolate the first step in plane waves and k-points, add the cycles' change, corrected for their coarse mesh, and interpolate onto denser bands."}, "notes": ["QSGW, by VASP on top of our DFT code's G₀W₀, on the structure that r²SCAN+rVV10 relaxed in our DFT code, without spin–orbit coupling or phonons. Starting from HSE06, the levels and orbitals are iterated in both G and the screening.", "Spin–orbit coupling on Te can narrow the gap by tenths of an eV or more where its p or d states form a band edge, above all a degenerate one."], "structure": {"cell": {"a": 6.348}, "sites": [["Ca", "4a", 0, 0, 0], ["Te", "4b", 0.5, 0.5, 0.5]], "relaxed_in": "r²SCAN+rVV10", "starting_structure": "a measured one from the Crystallography Open Database"}, "values": {"band_gap_by_QSGW_in_eV": 3.48, "least_direct_gap_by_QSGW_in_eV": 4.49}, "notes_on_the_results": {"notes": ["Band gap by QSGW: 3.48 eV, indirect, from Γ to X. The least direct gap is 4.49 eV, at Γ.", "Between the two edge states HSE06 gives a gap of 2.29 eV, one step of GW from it gives 3.21 and QSGW gives 3.48."], "on_the_method": {"caveats": ["The numerical error is about ±0.12 eV, its largest part from interpolating between the mesh's k-points."], "uncertainty_of_the_calculation": {"band gap": "0.12 eV"}}}, "run_times": {"this_calculation": ["Our DFT code, G₀W₀@HSE06 quasiparticle energies with their ground state, 2 runs (2 atoms, 158 bands, 100 eV screening cutoff): 20 s (4×4×4 k-mesh) and 34 s (128 k-points) on 4 vCPUs (AMD EPYC).", "Our DFT code, G₀W₀@r²SCAN quasiparticle energies with their ground state, 4 runs (2 atoms, 2×2×2 k-mesh): from 4 s (158 bands, 100 eV screening cutoff) to 3.7 min (2,147 bands, 600 eV screening cutoff) on 4 vCPUs (AMD EPYC), summing to 5.4 min.", "Our DFT code, r²SCAN+rVV10 single point with band energies, 2 runs (2 atoms, 5×5×5 k-mesh): 2 s (bands at 9 k-points) and 5 s (bands at 3 k-points) on 4 vCPUs (AMD EPYC)."]}}